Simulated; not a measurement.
{"formula": "YRh2", "space_group": "Fd-3m", "property": "relaxed structure and ground state", "method": {"name": "PBE", "program": "VASP 6.6.1", "in_general": "The crystal is relaxed with density functional theory in VASP, a plane-wave PAW code, using PBE, a GGA functional, with spin. DFT starts from a learned potential's guess (PET-MAD or PET-OMat) where that lies near the starting structure, and from the starting structure too where the guess goes far. A few collinear magnetic orders are tried wherever a moment survives, and the relaxation keeps the starting symmetry unless such an order lowers it. All this is at 0 K, for perfectly ordered crystals, without zero-point energy, spin–orbit coupling, a Hubbard U or long-range dispersion forces. VASP gives the energies, forces and stresses, and our own optimiser moves the atoms and the cell, with the stress corrected for the finite cutoff."}, "structure": {"origin_choice": 2, "cell": {"a": 7.547}, "sites": [["Y", "8a", 0.125, 0.125, 0.125], ["Rh", "16d", 0.5, 0.5, 0.5]], "relaxed_in": "PBE", "starting_structure": "a measured one from the Crystallography Open Database", "before_relaxation": {"space_group": "Fd-3m", "origin_choice": 2, "cell": {"a": 7.488}, "sites": [["Y", "8a", 0.125, 0.125, 0.125], ["Rh", "16d", 0.5, 0.5, 0.5]]}}, "values": {"volume_Å3_per_atom": 17.91, "density_g_per_cm3": 9.11, "formation_energy_eV_per_atom": -0.735, "band_gap_eV": 0.0, "magnetic_order": "none"}, "measured": ["Measured at an unlisted temperature: a = 7.488 Å (Transactions of the American Society for Metals 53, 479, 1961; COD 1537870). The relaxed volume is 2.4% larger."], "notes_on_the_results": {"notes": ["Relaxed YRh₂: space group Fd-3m, 6 atoms in the primitive cell, 17.91 Å³ per atom, 9.11 g/cm³", "Neighbours: Y has 12 Rh at 3.13 Å and 4 Y at 3.27 Å. Rh has 6 Rh at 2.67 Å and 6 Y at 3.13 Å [icosahedron].", "Formation energy: −0.735 eV per atom, from hcp Y (space group P6_3/mmc) and fcc Rh (space group Fm-3m).", "Magnetism: no moments. No lower state came from starting with parallel spins.", "Band gap (PBE): none, so it is a metal. The density of states at the Fermi level, averaged over about 0.1 eV, is 0.53 per eV per atom."]}, "run_times": {"this_calculation": ["VASP, PBE single point, 4 runs (6 atoms): from 10 s (4×4×4 k-mesh, spin-polarised, light settings) to 40 s (6×6×6 k-mesh, spin-polarised, light settings) on 16 vCPUs (AMD EPYC), summing to 85 s.", "The learned potential PET-OMat, finite-difference Hessian to precondition DFT's relaxation (6 atoms): 11 s on 4 vCPUs (AMD EPYC).", "VASP, PBE relaxation (6 atoms, 6×6×6 k-mesh, 2 steps): 49 s on 16 vCPUs (AMD EPYC).", "VASP, PBE single point with band energies (6 atoms, 432 k-points, bands at 45 k-points): 54 s on 16 vCPUs (AMD EPYC).", "Together these used 51 vCPU-minutes."]}}